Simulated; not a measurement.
{"formula": "AgAuO2", "space_group": "P2_1/c", "property": "point defect", "of": {"defect": "interstitial Au"}, "method": {"name": "r²SCAN supercell at one k-point, searched from several starting structures in PBEsol, relaxed in VASP, given its energies by single points in our DFT code, corrected for its size, and set against HSE06's band edges", "program": "VASP 6.6.1 for the supercells' structures, with our DFT code for their energies, our DFT code for the band edges and the permittivity, and pydefect 0.10.1 for the correction", "known_error": "This sort of defect wasn't checked systematically, but donors' levels deeper than 0.1 eV were 0.4 eV from measured ones on average, and anion vacancies' 0.6 eV; formation energies were 0.5 eV off for Schottky and Frenkel pairs, nearly all in halides, and a like calculation of neutral oxygen vacancies was 0.8 eV off. All those tests but the oxygen vacancies' had VASP's energies for the supercells, and not our DFT code's. The cells weren't relaxed again in our DFT code, which would usually change the energies only slightly."}, "notes": ["Charges from +3 to +1 were calculated, in a supercell of 64 atoms whose images lie 10.3 Å apart. There, at one mean-value k-point, away from Γ, VASP relaxed six defect structures with PBEsol, and then, with r²SCAN, the best at each charge that the defect held. A relaxation stops, often at its first step in the second functional, once it is predicted to gain under 4 meV more in the first or 8 meV in the second, and that gain is counted. One that runs out of steps may have up to 50 meV left. The size correction (after Kumagai and Oba) uses a static permittivity of 8.6 to 17.8 by axis.", "The remaining notes are on the crystal's structure and ground state.", "r²SCAN puts Cu's and Ag's filled d levels too high, so such a compound's gap is typically 0.8 to 1.5 eV too narrow, and can close."], "caution": "Some of these results are doubtful; see the notes after them.", "structure": {"cell": {"a": 5.663, "b": 3.852, "c": 5.478, "beta": 104.6}, "sites": [["Ag", "2a", 0, 0, 0], ["Au", "2d", 0.5, 0, 0.5], ["O", "4e", 0.3021, 0.2062, 0.7202]], "relaxed_in": "r²SCAN", "starting_structure": "a calculated one from the Materials Project"}, "values": {"host_band_gap_eV": 1.81, "stable_charges": [1, 0], "further_charges_may_be_stable": true, "transition_levels": [{"charges": "+1/0", "above_valence_band_eV": 1.73, "below_conduction_band_eV": 0.08, "kind": "shallow donor"}], "formation_energy_with_fermi_level_at_valence_band_top_eV": {"+2": 0.87, "+1": 0.44, "0": 2.17}, "formation_energy_with_fermi_level_in_mid_gap_eV": 1.34, "growth_for_these_energies": {"chemical_potentials_from_elements_at_0_K_eV": {"Au": -0.04}, "in_equilibrium_with": ["solid AgAu (structure by analogy)", "solid Ag₂Au₃ from OQMD"]}, "opposite_growth": {"chemical_potentials_from_elements_at_0_K_eV": {"Au": -0.11}, "in_equilibrium_with": ["solid AgAu (structure by analogy)", "solid Ag₄Au₃ from Alexandria"], "adds_to_formation_energy_eV": 0.07}}, "ground_state": {"method": "r²SCAN", "program": "our DFT code", "energy_above_hull_meV_per_atom": 0, "magnetic_order": "none"}, "notes_on_the_results": {"notes": ["Aligned by the mean electrostatic potential, HSE06's valence-band top lies 0.76 eV below r²SCAN's, and its conduction-band bottom 0.30 eV above r²SCAN's, whose gap is 0.76 eV with the supercell's settings. These values leave out spin–orbit coupling, which widens the ground state's gap by 0.03 eV. Unless it is said below, a deep level stays put while those edges move, so its depth changes by that edge's shift.", "The formation energies and levels are from single points in our DFT code with r²SCAN, at the same k-point, on the structures that VASP relaxed: the perfect cell's and the defect's at charges of +2 and +1. The elements' energies are our DFT code's too, as the chemical potentials are. The structures, the spins, the orbitals that decide which states count and the band masses are VASP's. So are r²SCAN's own gap and band edges above.", "The level (+1/0) is shallow: no supercell had that charge, and a hydrogen-like model with a calculated band mass of 0.73 free-electron masses binds it by roughly 0.082 eV.", "At a charge of +1, it has 2 O at 2.06 Å, and one Ag atom has moved 1.3 Å away from it.", "By these energies the crystal can't form from O₂ at 1000 K and 1 bar (−1.10 eV for O), so the growth that needs the least of that gas is taken, whether or not it is the best. From its element at 0 K, whatever else that would form, it costs 0.04 eV less.", "Where Au has a partly filled d or f shell, its levels are less sure, since r²SCAN misplaces such a shell. No run was made at a charge of 0, so a deeper state there isn't ruled out. No run was made at a negative charge, since the search stops where PBEsol shows no level of the defect's own for more electrons, so such a state isn't ruled out.", "At a charge of +2, where it isn't stable, the last carriers may be the band's own, which only so small a cell holds near the defect. Only its likeliest places were calculated, so a lower one may have been missed. Only the nearest neighbours are listed, so longer bonds may be left out.", "The remaining notes are on the crystal's structure and ground state.", "Only estimates put some other structures of this formula higher, so one may still be lower. They rest partly on a stored DFT result in VASP's r²SCAN, shifted by a fit to the scale of our DFT code's r²SCAN, and partly on a structure that a learned potential relaxed, and DFT didn't."]}, "run_times": {"this_property": ["Our DFT code, r²SCAN single point (8 atoms, 90 k-points): 6 s on 4 vCPUs (AMD EPYC).", "Our DFT code, HSE06 single point with band energies (8 atoms, 147 k-points, bands at 3 k-points): 68 s on 16 vCPUs (AMD EPYC).", "Our DFT code, r²SCAN single point with band energies (8 atoms, 160 k-points, bands at 4 k-points): 8 s on 4 vCPUs (AMD EPYC).", "Our DFT code, r²SCAN DFPT Γ-point phonons, permittivity and Born charges with their ground state (8 atoms, 210 k-points, further k-points of its own for the field's response): 49 s on 16 vCPUs (AMD EPYC).", "pydefect, finite-size charge corrections, 8 runs: 2 to 3 s each on 4 vCPUs (AMD EPYC), summing to 20 s.", "Our DFT code, r²SCAN single point, 3 runs (1 k-point): from 59 s (65 atoms, charged cell) to 94 s (65 atoms, spin-polarised, charged cell) on 4 vCPUs (Intel Xeon), summing to 3.8 min.", "Its runs, timed or not, include those on the perfect crystal, and any on an element, but not those behind its hull of competing phases."]}}